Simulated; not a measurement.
{"formula": "Hf3Zr2Sn2", "space_group": "C2/m", "property": "electric field gradients and quadrupole couplings", "method": {"name": "r²SCAN", "program": "dft", "known_error": "In our tests on 74 crystals, 83 quadrupole couplings of various elements lay typically 10% from the measured ones, and within 25% four times in five, though small ones can be far off."}, "notes": ["The gradients are for atoms at rest. Vzz is the tensor's principal value of largest size. A coupling is the size of eQVzz/h, for the isotope's tabulated quadrupole moment Q (Stone, IAEA, INDC(NDS)-0833, 2021). A site's number counts its element's sites in the structure's order.", "Spin–orbit coupling is left out, which can move the gradients at and beside Hf and Sn. In our tests it moved some heavy elements' by next to nothing, and Bi's in Bi₂Se₃ by over half."], "caution": "Some of these results are doubtful; see the notes after them.", "values": {"sites": {"Hf1": {"Vzz_1e21_V_per_m2": -40.0, "asymmetry": 0.09, "Vzz_axis": "at 86° to its shortest bond (to Sn)", "isotope": "177Hf", "quadrupole_coupling_size_MHz": 3262, "highest_NQR_line_MHz": 698}, "Hf2": {"Vzz_1e21_V_per_m2": 9.05, "asymmetry": 0.58, "Vzz_axis": "at 89° to its shortest bond (to Hf)", "isotope": "177Hf", "quadrupole_coupling_size_MHz": 737, "highest_NQR_line_MHz": 152}, "Zr": {"Vzz_1e21_V_per_m2": -4.3, "asymmetry": 0.23, "isotope": "91Zr", "quadrupole_coupling_size_MHz": 18.3, "highest_NQR_line_MHz": 5.43}, "Sn": {"Vzz_1e21_V_per_m2": -4.09, "asymmetry": 0.68}}}, "structure": {"cell": {"a": 10.434, "b": 4.06, "c": 7.345, "beta": 95.48}, "sites": [["Hf", "2a", 0, 0, 0], ["Hf", "4i", 0.2865, 0, 0.8623], ["Zr", "4i", 0.1389, 0, 0.427], ["Sn", "4i", 0.4217, 0, 0.2724]], "relaxed_in": "r²SCAN", "starting_structure": "a calculated one from the Alexandria database"}, "ground_state": {"method": "r²SCAN", "program": "dft", "energy_above_hull_meV_per_atom": 94, "magnetic_order": "none"}, "notes_on_the_results": {"notes": ["At Zr and Sn, a coarser mesh of k-points may change the gradient by up to a quarter, or by 0.04 × 10²¹ V/m² where it is small."]}, "run_times": {"this_property": ["r²SCAN single point with electric field gradients, 2 runs (7 atoms): 17 s (1,296 k-points) and 32 s (2,700 k-points) on 16 vCPUs (AMD EPYC)."]}}